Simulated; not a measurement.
{"step": "CH3OH* + O* → CH3O* + OH*", "covered_by": "O*, 12 in the cell, or 8.9 a nm²", "face": "Ru(10-15)", "about": "Part of a network of reactions for the thermal atomic layer deposition of Ru on itself. The slab was cut from the crystal at rev-vdW-DF2's lattice (a = 2.711, c = 4.276 Å), and is 7.2 Å thick, with its lowest 50% of atoms held. It has narrow (0001) terraces, between steps of both close-packed sorts. In rev-vdW-DF2's tests of this slab with Cl, CO and an adatom, a finer k-mesh than the energies' moved an energy of adsorption by up to 0.01 eV (0.6%), a wider cell (where the site was the same) by 0.01 eV (0.6%), and more held layers by 0.13 eV (7.0%), where the percentages are of those energies' mean size.", "method": "Plane-wave PAW DFT in our DFT code. rev-vdW-DF2 made the structures and vibrations, from starts that learned potentials proposed, and r²SCAN+rVV10, optB88-vdW and RPBE are single points on those structures. optB88-vdW is close kin to rev-vdW-DF2, so their agreement shows little. RPBE has no dispersion, so it binds large fragments too weakly, to the slab and to each other. A star marks what is adsorbed. Energies are electronic, with no zero-point energy unless they say so. PET-MAD ran with D3 dispersion. The slab is Ru80, with its lowest 40 atoms held, in a cell of 1.35 nm² by 25 Å, with a dipole correction. Its k-mesh is 2×2 shifted for structures and 3×3 for energies, which are extrapolated from a Gaussian smearing of 0.2 eV. Each energy had a search for lower electronic states. rev-vdW-DF2's also tested for a magnet, and the other methods have spin only where it found one. In a bond or a structure the slab's atoms are marked (s) and the layer's (l), and z is from the slab's highest atom under the layer alone. Atoms count as bonded within 1.22 times the sum of their covalent radii plus 0.1 Å, and hollows of different stacking aren't told apart. Wavenumbers are with the slab held still, so by the reduced mass the stretch of a bond to one of its atoms is too low, by up to about half where that atom is much the lighter. The layer is held still too, so the stretch of a heavy atom's bond to one of its light atoms can be several times too low. The layer's copies are spectators, and whatever the equation names is added to them. Every structure has that same count, which stay whole on the slab but are arranged anew, and its energy is taken against the layer alone, as its own search arranged it, which needn't be the lowest way. What is added can squeeze the spectators into the rest of a small cell, which can cost more than on a wide face at this coverage. Only a metal atom that is added, bare or in a complex, may bond to spectators, and not if one of its ligands is their like. Any other bond to one counts as another species, and so as another step. Whether such a layer would form, or last at a process's temperature, isn't tested here. Each reactant and product is at its lowest found, in a cell of its own with the whole layer.", "the_layer_alone_in_rev-vdW-DF2": {"copies_by_their_bonds": {"O to 3 Ru": 8, "O to 2 Ru": 4}}, "search": "The learned potential PET-MAD began 18 scans and 40 guesses with the bonds half made, tried tops in 64 further arrangements of the spectators, and refined the lowest. DFT tried 2 of its lowest paths, and a lower one may exist. Moves between sites, of the spectators too, are taken to be faster than the step.", "known_errors": ["Against 15 barriers of small molecules on Ru, Rh, Ir and NiAl, derived from measurements (three are those of functionals that match molecular beams, one of them RPBE), the mean absolute error was 0.41 eV (46% of the mean size) in rev-vdW-DF2, 0.50 (55%) in r²SCAN+rVV10, 0.35 (39%) in optB88-vdW and 0.16 (18%) in RPBE. On average rev-vdW-DF2 put the 7 from the gas 0.56 eV (77%) too low, the 5 splittings on the surface 0.29 eV (31%) too low and the 3 recombinations 0.28 eV (22%) too high. In rev-vdW-DF2, 29 differences between them of over 0.2 eV (0.87 on average) were 58% off, and 86% had the right sign. So rev-vdW-DF2 missed our pass mark (0.2 eV and 25%, with differences under 50% off and 85% right in sign). RPBE met it. Trends between faces are barely tested. No measured case had a halogen, a precursor or a large ligand, or was on Mo or a silicide.", "That check is of clean faces. Among spectators only two values were checked, water's binding among O on Ru and CO's barrier to burning among O on Rh (with 0.44 of a layer, against the measured 0.5), and the mean absolute error was 0.18 eV (20% of the mean size) in rev-vdW-DF2, 0.33 (37%) in r²SCAN+rVV10, 0.18 (21%) in optB88-vdW and 0.27 (30%) in RPBE. These are too few for a pass.", "A lower arrangement may exist. A fragment that is no step's reactant has seldom had such a start.", "Of 161 random states and tops on covered faces, a search twice as long from another seed found one lower by over 0.1 eV for 29 (18%), by 1.12 eV at most, and only a higher one for 25. It found one for 1 of the 2 that had none.", "In 14 random cases with no spin in the narrower cells, VASP's r²SCAN+rVV10 gave the saddles' heights over their two ends within 0.008 eV of this program's on average (1.0% of their mean size), and 0.04 eV at worst."], "outcome": "The top is a saddle that was converged on DFT's forces, with a negative curvature along its mode. DFT relaxations from its two sides gave the structures before and after it. Those could stop at 0.05 eV/Å, so either may be a shelf and no true minimum.", "top_above_the_reactants_eV": {"covered": {"rev-vdW-DF2": -0.09, "r²SCAN+rVV10": 0.05, "optB88-vdW": -0.11, "RPBE": -0.12, "range": "0.17 eV, of values near zero (0.16 eV without RPBE)"}, "clean": {"rev-vdW-DF2": 0.45, "r²SCAN+rVV10": 0.48, "optB88-vdW": 0.45, "RPBE": 0.65}}, "top_above_the_products_eV": {"covered": {"rev-vdW-DF2": 0.23, "r²SCAN+rVV10": 0.39, "optB88-vdW": 0.2, "RPBE": 0.25, "range": "0.19 eV, 71% of their mean size (0.19 eV without RPBE)"}, "clean": {"rev-vdW-DF2": 0.88, "r²SCAN+rVV10": 0.93, "optB88-vdW": 0.91, "RPBE": 1.06}}, "reaction_energy_eV": {"covered": {"rev-vdW-DF2": -0.32, "r²SCAN+rVV10": -0.33, "optB88-vdW": -0.31, "RPBE": -0.36, "range": "0.05 eV, 15% of their mean size (0.02 eV without RPBE)", "signs": "agree"}, "clean": {"rev-vdW-DF2": -0.43, "r²SCAN+rVV10": -0.45, "optB88-vdW": -0.46, "RPBE": -0.42}}, "rise_of_the_top_from_the_clean_face_eV": {"rev-vdW-DF2": 0.65, "r²SCAN+rVV10": 0.78, "optB88-vdW": 0.57, "RPBE": 0.73, "range": "0.21 eV, 31% of their mean size (0.21 eV without RPBE)", "signs": "agree"}, "rates": {"about": "By transition-state theory, at kT/h over the highest in free energy of the top and the two sides, with no tunnelling, diffusion or count of equivalent paths. Where two fragments meet, a constant is per site, and is to be multiplied by both coverages. The adsorbate's atoms vibrate harmonically on a rigid slab, with imaginary modes and those under 50 cm⁻¹ raised to that, which understates the entropy of what is loosely bound. They leave out the layer's own vibrations and the entropy of its arrangements.", "°C": [200, 300, 400], "forward": "In every method its free energy only falls, so it's at the theory's ceiling of kT/h, about 1e13 per s.", "backward": {"rev-vdW-DF2_zero_point_change_to_the_top_eV": -0.11, "rev-vdW-DF2_prefactor_over_the_top_at_300_°C_per_s": "3.8e+12", "log10_rate_constant_per_s": {"rev-vdW-DF2": [9.3, 10.0, 10.5], "r²SCAN+rVV10": [9.2, 9.9, 10.4], "optB88-vdW": [9.4, 10.1, 10.6], "RPBE": [8.8, 9.6, 10.2], "range": [0.6, 0.5, 0.4], "range_without_RPBE": [0.2, 0.2, 0.2]}}}, "in_rev-vdW-DF2": {"apart": {"CH3OH*": "O to 1 Ru", "O*": "O to 2 Ru", "CH3O*": "O to 2 Ru", "OH*": "O to 2 Ru"}, "along_the_path": {"before": {"eV_against_the_top_on_the_structures_mesh": -0.19, "parting_O5–H6_Å": 1.01, "forming_H6–O7_Å": 1.58, "bonded": "O to 1 Ru; O to 2 Ru"}, "top": {"eV_against_the_top_on_the_structures_mesh": 0.0, "parting_O5–H6_Å": 1.32, "forming_H6–O7_Å": 1.13, "bonded": "O to 1 Ru; O to 2 Ru"}, "after": {"eV_against_the_top_on_the_structures_mesh": -0.03, "parting_O5–H6_Å": 1.6, "forming_H6–O7_Å": 1.03, "bonded": "O to 1 Ru; O to 2 Ru"}}, "at_the_top": {"bonds_to_the_slab_Å": {"O5–Ru(s)": [2.05], "O7–Ru(s)": [1.99, 2.06]}, "own_bonds_Å": {"C1–H2": 1.1, "C1–H3": 1.1, "C1–H4": 1.1, "C1–O5": 1.44, "H6–O7": 1.13}, "bader_charge_e": -0.78, "bader_charges_e": {"C1": 0.45, "H2": 0.07, "H3": 0.03, "H4": 0.04, "O5": -1.02, "H6": 0.61, "O7": -0.95}, "work_function_eV": {"the_layer_alone": 6.38, "with_it": 6.29}, "wavenumbers_cm-1": "455i 38 125 165 186 264 292 303 590 911 998 1109 1138 1156 1373 1419 1423 1432 2921 2993 3029", "to_the_nearest_spectators_Å": ["H2–O(l) 2.32", "H3–O(l) 2.82", "O5–O(l) 2.97"], "structure_Å": "C1 0.00 0.00 2.24; H2 -0.94 0.47 2.55; H3 -0.13 -1.09 2.21; H4 0.79 0.25 2.97; O5 0.42 0.51 0.97; H6 1.73 0.61 1.01; O7 2.85 0.70 1.09; Ru(s) -0.57 0.37 -0.83; Ru(s) 3.66 2.08 -0.10; Ru(s) 4.02 -0.42 -0.19; O(l) -2.90 0.13 1.35; O(l) -2.40 -2.53 1.35; O(l) 0.94 3.19 -0.20"}}, "notes": ["Where a top lies below the reactants or the products, the barrier is only the rise to the higher of those."], "run_times": ["a search for a fragment's layers with the learned potential PET-MAD (112 atoms): 3,385 s on 16 vCPUs (AMD EPYC).", "anneals by molecular dynamics, and relaxations with a learned potential, and not DFT (92 atoms): 122 s on one shared H100.", "relaxations with a learned potential, and not DFT (92 atoms): 2 s on one shared H100.", "rev-vdW-DF2 relaxation of a slab in our DFT code, 5 runs (92 atoms): 61 to 177 s each on 16 vCPUs (AMD EPYC, Intel Xeon).", "rev-vdW-DF2 single point on a slab in our DFT code, with a search for lower electronic states, 4 runs (92 to 99 atoms): 26 to 1,300 s each on 16 vCPUs (AMD EPYC, Intel Xeon).", "a search for a fragment's poses with the learned potential PET-MAD (86 atoms): 232 s on 16 vCPUs (AMD EPYC).", "a search for a step's saddles with the learned potential PET-MAD, 2 runs (87 to 99 atoms): 664 to 1,212 s each on 16 vCPUs (AMD EPYC).", "a search for a fragment's poses among spectators with the learned potential PET-MAD (98 atoms): 501 s on 16 vCPUs (AMD EPYC).", "rev-vdW-DF2 search for a saddle and its ends in our DFT code, with the learned potential PET-MAD choosing the steps (99 atoms): 931 s on 16 vCPUs (AMD EPYC).", "r²SCAN+rVV10 single point on a slab in our DFT code, with a search for lower electronic states, 2 runs (92 to 99 atoms): 371 to 504 s each on 16 vCPUs (AMD EPYC, Intel Xeon).", "optB88-vdW single point on a slab in our DFT code, with a search for lower electronic states, 2 runs (92 to 99 atoms): 99 to 192 s each on 16 vCPUs (AMD EPYC, Intel Xeon).", "RPBE single point on a slab in our DFT code, with a search for lower electronic states, 2 runs (92 to 99 atoms): 70 to 131 s each on 16 vCPUs (AMD EPYC, Intel Xeon).", "rev-vdW-DF2 force constants of an adsorbate by finite differences in our DFT code, 2 runs (99 atoms): 733 to 1,041 s each on 16 vCPUs (AMD EPYC, Intel Xeon)."]}